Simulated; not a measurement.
{"formula": "Am2TiVO6", "space_group": "C2/m", "property": "band gap", "method": {"name": "HSE06, without phonons or spin–orbit coupling", "program": "our DFT code", "known_error": "We have no test on such magnets, and in our tests on four magnetic dioxides of actinides HSE06 missed the measured gap by 0.3 eV on average."}, "notes": ["Whether the gap is direct is judged in the zone of the magnetic cell, which is twice as large as the crystal's primitive cell and folds its bands.", "With americium this gap may depend on the code: in our one test, of its diiodide, VASP's was 0.4 eV narrower than our DFT code's.", "HSE06 can hold up moments and open a false gap in a compound that is really a metal, as many with one d electron or a mixed valence are.", "HSE06 with spin–orbit coupling isn't set up here for magnets.", "Spin–orbit coupling, which is left out, splits a partly filled f shell, and may change this gap markedly.", "The remaining notes are on the crystal's structure and ground state.", "Nearly all the compounds of Am from which the hull is built are copies of like elements' compounds, so a missing competing phase is likelier than usual.", "A partly filled 5f shell has several states in r²SCAN, and a calculation can end in one that is up to 0.1 eV per atom above the lowest, with another gap and another ranking of the magnetic orders. In our tests against measurement, r²SCAN bound trivalent americium too weakly, by about 0.8 eV for each Am atom, and tetravalent by 0.4. So it can make americium divalent where it really isn't.", "The ground state's moments on americium are the spins alone, without the orbital moments that spin–orbit coupling brings. In trivalent americium, the usual kind, the orbital moment cancels the spin, so americium may really have no moment.", "r²SCAN puts the filled 5f levels of americium too high and the empty ones too low, which can close a gap.", "r²SCAN+U can choose the wrong magnetic order, or give one to a crystal that really has none.", "With a U, an order of the d orbitals can distort a crystal far more than it really does."], "caution": "The crystal's structure or ground state is in some doubt; see the notes after the results.", "values": {"band_gap_eV": 0.08, "gap_type": "indirect", "least_direct_gap_eV": 0.21, "band_gap_with_spin_orbit_eV": null, "sizes_of_the_largest_moments_within_atomic_spheres_μB": {"Am": 5.78, "V": 1.58}}, "structure": {"cell": {"a": 9.512, "b": 5.516, "c": 5.585, "beta": 125.88}, "sites": [["Am", "4i", 0.2488, 0, 0.7626], ["Ti", "2a", 0, 0, 0], ["V", "2d", 0, 0.5, 0.5], ["O", "4i", 0.2482, 0, 0.3298], ["O", "8j", 0.0455, 0.2467, 0.7997]], "relaxed_in": "r²SCAN+U (U = 1.4 eV on Ti and 1 eV on V)", "starting_structure": "a guess, made by putting other elements into another crystal's structure, with its cell estimated from like compounds, by learned potentials and a fit to DFT's volumes"}, "ground_state": {"method": "r²SCAN+U", "program": "our DFT code", "energy_above_hull_meV_per_atom": 0, "band_gap_eV": 0.0, "band_gap_with_spin_orbit_eV": 0.0, "magnetic_order": "antiferromagnetic", "kind_of_order_is_decided_in_this_method": false}, "notes_on_the_results": {"notes": ["The remaining notes are on the crystal's structure and ground state.", "The crystal's relaxation began in space group I4/m with 10 atoms in the primitive cell, and didn't keep that symmetry.", "The magnetic order is undecided, since the lowest states are too close to rank with confidence.", "The crystal comes out as a metal with its U, which suits insulators: a U favours moments, and an order of charges or orbitals that would open a gap can be missed.", "Spin–orbit coupling takes the ground state's density of states at the Fermi level from 0.61 to 0.90 per eV per atom. So large a change may come from a sharp peak, and is then unreliable."]}, "run_times": {"this_property": ["Our DFT code, HSE06 single point with band energies, 3 runs (20 atoms, 64 k-points, spin-polarised): from 11 min (bands at 4 k-points) to 30 min (bands at 8 k-points) on 16 vCPUs (Intel Xeon), summing to 63 min.", "Our DFT code, PBEsol+U single point, 2 runs (20 atoms, 15 k-points, spin-polarised): 39 to 62 s each on 4 vCPUs (Intel Xeon).", "Our DFT code, PBEsol+U search for the lowest filling of the orbitals (20 atoms, 15 k-points, spin-polarised, light settings): 4.2 min on 4 vCPUs (Intel Xeon).", "Together these used 17 vCPU-hours."]}}